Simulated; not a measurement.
{"formula": "Na3NbF7", "space_group": "Cm", "property": "magnetic ground state among collinear orders", "method": {"name": "r²SCAN", "program": "dft", "known_error": "On insulators without a U in our tests, it told rightly whether a magnet has a net moment or is an antiferromagnet in 124 of 135, missed measured ordered moments by 0.4 μB on average, and gave an order to 9 of 22 that really have none. Its competing phases and elements may have used any of our builds. Put on one zero, their energies agreed within 0.13 meV per atom in nine of ten, but about one magnetic run in fifty ended in another state."}, "notes": ["The moments are spins alone, and a site's is that within a sphere whose radius is about 0.4 of its atom's shortest bond. That holds only a third to three quarters of a 4d or 5d ion's spin."], "caution": "Some of these results are doubtful; see the notes after them.", "structure": {"cell": {"a": 7.455, "b": 7.845, "c": 6.102, "beta": 123.83}, "sites": [["Na", "2a", 0, 0, 0], ["Na", "4b", 0.0279, 0.2716, 0.5732], ["Nb", "2a", 0.4773, 0, 0.0371], ["F", "2a", 0.1526, 0, 0.7628], ["F", "2a", 0.3591, 0, 0.2778], ["F", "2a", 0.6572, 0, 0.8826], ["F", "4b", 0.1811, 0.3382, 0.3244], ["F", "4b", 0.3982, 0.2322, 0.8457]], "relaxed_in": "r²SCAN", "starting_structure": "a calculated one from the Alexandria database"}, "values": {"magnetic_order": "ferromagnetic", "kind_of_order_is_decided_in_this_method": false, "net_moment_μB_per_formula_unit": 1.0, "magnetisation_T": 0.079, "site_moments_μB": {"Nb": 0.51}, "list_of_orders": [{"order": "spins opposed in all of the Nb–Nb pairs at 5.41 Å and all at 6.10 Å", "energy_meV_per_magnetic_atom": -0.1}, {"order": "spins opposed in half of the Nb–Nb pairs at 5.41 Å and all at 6.10 Å", "energy_meV_per_magnetic_atom": 0.0}, {"order": "parallel spins", "energy_meV_per_magnetic_atom": 0}, {"order": "spins opposed in half of the Nb–Nb pairs at 5.41 Å and none at 6.10 Å", "energy_meV_per_magnetic_atom": 0.0}]}, "ground_state": {"method": "r²SCAN", "program": "dft", "energy_above_hull_meV_per_atom": 8}, "notes_on_the_results": {"notes": ["By their coarse meshes of k-points, the list's energies can be several meV off.", "The lowest orders that were compared lie within 1 meV per magnetic atom of each other, so in this method the crystal would order only below about 10 K, if at all, unless other pairs of spins couple more strongly.", "The magnetic order is undecided, since the lowest states are too close to rank with confidence. One of them has opposed spins and no net moment, and the values are for another.", "No state is clearly lower than this one, of those found from seven collinear starts. The list's distances and energies, per Nb, are from rougher runs with fewer k-points, on the structure relaxed from parallel spins. With the full k-points, and relaxed only where that promised a gain, the best other state lies 0.1 meV per Nb lower. That is so slight that parallel spins are shown by convention. The gap depends on the order: in r²SCAN and on the same k-points, another state, with opposed spins and no net moment, has a gap that is 0.05 eV wider. The list leaves out further states, from 0.0 up.", "Without a U, the gap in r²SCAN of a compound with moments on an open d shell can be several times too narrow."]}}